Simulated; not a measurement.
{"formula": "Ca3ZnO4", "space_group": "P4/mmm", "property": "band gap under pressure", "method": {"name": "r²SCAN, from cells of slightly less and more volume with the shape and atoms relaxed, at 0 K", "program": "dft", "known_error": "In our tests of r²SCAN on nine mostly stiff crystals without moments, the gap's dE/d ln V was on average 1.0 eV from the measured one and its dE/dP 7 meV per GPa, though a soft crystal's error per GPa can be many times that."}, "notes": ["The remaining notes are on the crystal's structure and ground state.", "The gap in r²SCAN is typically 20 to 30% too narrow, by our tests."], "values": {"gap_slope_with_pressure_meV_per_GPa": 33.6, "gap_slope_with_log_volume_eV": -4.13, "least_direct_gap_slope_with_log_volume_eV": -4.72, "hydrostatic_bulk_modulus_GPa": 123}, "structure": {"cell": {"a": 3.335, "c": 9.232}, "sites": [["Ca", "1a", 0, 0, 0], ["Ca", "2h", 0.5, 0.5, 0.263], ["Zn", "1b", 0, 0, 0.5], ["O", "1c", 0.5, 0.5, 0], ["O", "1d", 0.5, 0.5, 0.5], ["O", "2g", 0, 0, 0.2666]], "relaxed_in": "r²SCAN", "starting_structure": "a calculated one from the Alexandria database"}, "ground_state": {"method": "r²SCAN", "program": "dft", "energy_above_hull_meV_per_atom": 84, "band_gap_eV": 3.0, "magnetic_order": "none"}, "notes_on_the_results": {"notes": ["With 2% less and more volume (steps of 0.02 in ln V), and the shape and atoms relaxed, the pressure changes by +2.57 and −2.35 GPa, which is a bulk modulus of 123 GPa. Each 1% of volume changes a by 0.35% and c by 0.30%.", "The r²SCAN gap changes by +84 meV when squeezed and by −81 meV when stretched, so dE/d ln V is −4.13 eV and dE/dP is 33.6 meV per GPa.", "The least direct gap changes by +97 meV when squeezed and by −92 meV when stretched, so its dE/d ln V is −4.72 eV and its dE/dP is 38.4 meV per GPa."]}, "run_times": {"this_property": ["r²SCAN relaxation in a fixed cell, 5 runs (8 atoms, 384 k-points): from 9 s (1 step) to 16 s (4 steps) on 4 vCPUs (AMD EPYC), summing to 67 s.", "r²SCAN single point with band energies, 3 runs (8 atoms, 100 k-points): from 8 s to 9 s (both of those: bands at 43 k-points) on 4 vCPUs (AMD EPYC), summing to 25 s.", "Together these used 6.1 vCPU-minutes."]}}